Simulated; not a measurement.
{"formula": "BiAsO3", "space_group": "P2_1/c", "property": "effective masses", "method": {"name": "r²SCAN without spin–orbit coupling or phonons, as the bare bands' conductivity masses, averaged over each edge's carriers at 300 K", "program": "The DFT code and BoltzTraP2 26.3.1", "known_error": "Without spin–orbit coupling, masses in compounds of Tl, Pb, Bi, Po or At can be far off, and in our tests on two lead chalcogenides were about four times the measured ones or more."}, "notes": ["A carrier's mass is the harmonic mean over directions.", "The distance to the next band is the least at one k-point, among the states within 0.1 eV of the edge.", "Spin–orbit coupling on its heavy atoms can change the masses markedly.", "Coordinates of k are in the reciprocal axes of the conventional cell.", "The remaining notes are on the crystal's structure and ground state.", "With spin–orbit coupling a gap in r²SCAN is usually too narrow, so it needn't be nearer the real one than the gap without."], "values": {"electron_mass_mₑ": 0.88, "electron_masses_by_direction_mₑ": {"at 17° from a": 0.44, "at 17° from the normal to the ab plane": 1.1, "along b": 4.4}, "electron_density_of_states_mass_mₑ": 1.7, "effective_density_of_conduction_states_at_300_K_per_cm3": 5.7e+19, "conduction_bottom_at": "near k = (0, 0.2, 0)", "distance_to_the_next_conduction_band_eV": 0.09, "hole_mass_mₑ": 1.9, "hole_masses_by_direction_mₑ": {"at 4° from c": 1.0, "along b": 2.3, "at 4° from the normal to the bc plane": 5.0}, "hole_density_of_states_mass_mₑ": 3.0, "effective_density_of_valence_states_at_300_K_per_cm3": 1.3e+20, "valence_top_at": "near k = (0.33, 0, 0)", "distance_to_the_next_valence_band_eV": 0.19}, "structure": {"cell": {"a": 6.751, "b": 7.445, "c": 7.624, "beta": 122.77}, "sites": [["Bi", "4e", 0.2151, 0.2107, 0.325], ["As", "4e", 0.2718, 0.6234, 0.1522], ["O", "4e", 0.0274, 0.7299, 0.5681], ["O", "4e", 0.2125, 0.0024, 0.8157], ["O", "4e", 0.4885, 0.2582, 0.1727]], "relaxed_in": "r²SCAN", "starting_structure": "a calculated one from the Alexandria database"}, "ground_state": {"method": "r²SCAN", "program": "dft", "energy_above_hull_meV_per_atom": 52, "magnetic_order": "none"}, "notes_on_the_results": {"notes": ["The remaining notes are on the crystal's structure and ground state.", "The crystal lies 52 meV per atom above another structure of this formula, one built by analogy with a form of SbAsO₃, in space group P2_1/c too but with its atoms arranged differently.", "Without spin–orbit coupling, a wide gap in r²SCAN of an oxide of Bi is typically within about 10% of the measured edge of absorption."]}, "run_times": {"this_property": ["r²SCAN single point with band energies, 5 runs (20 atoms, 36 k-points): from 10 s (bands at 60 k-points) to 27 s (bands at 320 k-points) on 16 vCPUs (AMD EPYC), summing to 1.7 min.", "r²SCAN single point with band energies, 2 runs (20 atoms, 36 k-points): 15 s (bands at 2 k-points) and 22 s (bands at 19 k-points) on 4 vCPUs (AMD EPYC).", "BoltzTraP2, band interpolation and Boltzmann transport (20 atoms, 4 bands, 586 irreducible k-points): 27 s on 4 vCPUs (AMD EPYC).", "Together these used 32 vCPU-minutes."]}}